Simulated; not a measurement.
{"formula": "CsYTe3O8", "space_group": "R-3", "property": "an insulator's band gap by Slater's half-occupation idea, a semilocal stand-in for GW", "method": {"name": "the DFT-1/2 method, starting from the crystal as relaxed in r²SCAN", "program": "VASP 6.6.1; Quantum ESPRESSO 7.5 for the free atoms' tabulated potentials", "run_in": "PBEsol-1/2", "in_general": "Ferreira, Marques and Teles's method (2008) adds to PBEsol the change in an atom's potential on losing half an electron, cut off to give the widest gap. It is self-consistent, without spin–orbit coupling. Against Tran and Blaha's measured gaps (2017), ours average 0.3 eV too wide for 32 semiconductors (at worst 1.0), and too narrow for five wide-gap oxides (0.5), seven wide-gap halides (1.0), and copper(I) oxide and halides (0.9). Quantum ESPRESSO's atomic code gives that change in the potential, and VASP the levels. Our own scripts trim the change, add it to the PAW data, choose the shells and radii, and find the band edges.", "caveats": ["Its base functional and its rule for d shells were kept here partly because the alternatives overshot measured gaps further, and this crystal may have been among those compared."]}, "caution": "Some of these results are doubtful; see the notes after them.", "values": {"band_gap_in_PBEsol-1/2_in_eV": 4.63, "excess_of_the_least_direct_gap_over_the_band_gap_in_PBEsol-1/2_in_eV": 0}, "structure": {"cell": {"a": 7.341, "c": 29.149}, "sites": [["Cs", "6c", 0, 0, 0.1422], ["Y", "3a", 0, 0, 0], ["Y", "3b", 0, 0, 0.5], ["Te", "18f", 0.0011, 0.4972, 0.9402], ["O", "6c", 0, 0, 0.261], ["O", "6c", 0, 0, 0.383], ["O", "18f", 0.0062, 0.2486, 0.9515], ["O", "18f", 0.0413, 0.5244, 0.1227]], "relaxed_in": "r²SCAN", "starting_structure": "a measured one from the Crystallography Open Database"}, "notes_on_the_results": {"notes": ["Band gap in PBEsol-1/2, by VASP, on the structure that r²SCAN gave: 4.63 eV, direct, at Γ.", "In plain PBEsol, the valence top's projection on the atoms' orbitals is 76% O p, 11% Te s and 10% Te p. Half an electron was taken from O 2p.", "The radius was scanned on a coarser k-mesh, where plain PBEsol gives a gap of 3.39 eV. With O 2p's potential cut off at 1.24, 1.45 and 1.70 Å, the gap is 4.58, 4.63 and 4.35 eV, so 1.37 Å was taken, at the peak of a curve through those.", "With the correction, Te 5s holds 21% of the top on that mesh, short of the quarter from which a shell is corrected. Correcting it too would give 4.76 eV there, in place of 4.64. That threshold is only a convention, and a like crystal may fall on its other side.", "With the correction, the projection is 58% O p, 21% Te s and 18% Te p at the valence top, and 42% Te p, 29% O p and 13% Te d at the conduction bottom.", "Band gap in r²SCAN itself, by our DFT code in the ground state: 3.85 eV, indirect, from a point near k = (0, 0.39, 0.55) to a point near k = (0.65, −0.29, 0.49). Here k is in the reciprocal axes of the conventional cell."]}, "run_times": {"this_calculation": ["VASP, PBEsol-1/2 ground state and band-edge search, with the coarser runs that choose the correction (26 atoms, 25 k-points): 70 min on 16 vCPUs (Intel Xeon)."]}}